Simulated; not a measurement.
{"formula": "BiInMoO6", "space_group": "P-31c", "property": "band gap", "method": {"name": "HSE06, without phonons or spin–orbit coupling, but for the values that name the coupling", "program": "dft", "known_error": "In our tests on 31 oxides and halides of Zn, Cd, Ga, In, Ge, Sn or Sb, HSE06's gap was nearly always narrower than the measured one, by 0.55 eV on average."}, "notes": ["The change that spin–orbit coupling makes to the gap is from HSE06 made self-consistent with it."], "structure": {"cell": {"a": 5.397, "c": 9.667}, "sites": [["Bi", "2b", 0, 0, 0], ["In", "2c", "1/3", "2/3", 0.25], ["Mo", "2d", "2/3", "1/3", 0.25], ["O", "12i", 0.0316, 0.3798, 0.6376]], "relaxed_in": "r²SCAN", "starting_structure": "a calculated one from the Alexandria database"}, "values": {"band_gap_eV": 1.64, "gap_type": "indirect", "valence_top_at": "Γ", "conduction_bottom_at": "M", "least_direct_gap_eV": 1.98, "least_direct_gap_at": "Γ", "band_gap_with_spin_orbit_eV": 1.53, "least_direct_gap_with_spin_orbit_eV": 1.9}, "ground_state": {"method": "r²SCAN", "program": "dft", "energy_above_hull_meV_per_atom": 134, "band_gap_eV": 1.01, "band_gap_with_spin_orbit_eV": 0.92, "magnetic_order": "none"}, "run_times": {"this_property": ["HSE06 single point with band energies, 2 runs (18 atoms): 14 s (18 k-points, bands at 1 k-point) and 37 s (75 k-points, bands at 4 k-points) on 16 vCPUs (AMD EPYC).", "HSE06+SOC single point with band energies (18 atoms, 18 k-points, bands at 1 k-point): 96 s on 16 vCPUs (AMD EPYC).", "Together these used 39 vCPU-minutes."]}}